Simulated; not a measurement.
{"formula": "AgCu2SbSe4", "space_group": "I-42m", "property": "Seebeck coefficient against doping and temperature", "of": {"carriers": "holes"}, "method": {"name": "Boltzmann equation at a constant relaxation time, on HSE06's bands with spin–orbit coupling", "program": "The DFT code and BoltzTraP2 26.3.1", "known_error": "In our tests on five undoped semimetals at 300 K, it had the wrong sign in two, and missed the measured coefficients by 8 to 79 μV/K, while it gave another, Fe₂VAl, a false gap of about 1 eV. In later tests with the DFT code on ScAs and WSi₂, whose bands overlap by over 1 eV, it had the right signs, and missed their small coefficients by up to 7 μV/K. In our tests on 16 doped crystals with gaps under 1 eV in r²SCAN, it missed 66 measured coefficients by 20 μV/K in the median, and nine in ten by under 70. Our tests had bands that were fitted to HSE06's levels at fewer k-points."}, "notes": ["The undoped values hang on the gap, and the coefficient above all on the assumption that electrons and holes have the same relaxation time. At 300 K they hold only for a perfect crystal, since a real one's defects can outnumber so few carriers.", "Each mass is that of one parabolic band with as many holes and the same conductivity or Seebeck coefficient. Those are of the holes alone, and count the undoped crystal's own among them.", "The values without an axis are for grains of all orientations side by side.", "While one sign of carrier conducts, the coefficient depends on how the relaxation time changes with energy, and not on its length. The second set of values has scattering in proportion to the density of states, which in doped crystals missed measurements by more, nearly always falling short, and sometimes had the wrong sign.", "Doping only moves the Fermi level in the static crystal's bands, which is crude at 10²¹ per cm³. Phonon drag and polarons are left out, and whether the crystal can be so doped or so heated isn't calculated.", "The remaining notes are on the crystal's structure and ground state.", "r²SCAN puts Cu's and Ag's filled d levels too high, so such a compound's gap is typically 0.6 to 1.1 eV too narrow, and can close."], "caution": "Some of these results are doubtful; see the notes after them.", "values": {"net_doping_per_cm3": [1e+18, 1e+19, 1e+20, 1e+21], "seebeck_coefficient_microvolt_per_K": {"300 K": [467, 278, 122, 51], "600 K": [12, 372, 216, 97], "900 K": [-71, 162, 278, 134]}, "seebeck_coefficient_with_scattering_by_density_of_states_microvolt_per_K": {"300 K": [327, 196, 64, 18], "600 K": [-256, -108, 120, 33], "900 K": [-152, -191, 26, 52]}, "seebeck_coefficient_by_axis_microvolt_per_K": {"a": {"300 K": [470, 280, 121, 53], "600 K": [16, 373, 218, 100], "900 K": [-79, 159, 281, 136]}, "c": {"300 K": [462, 275, 123, 47], "600 K": [4, 369, 214, 93], "900 K": [-58, 166, 274, 131]}}, "conductivity_over_relaxation_time_1e18_per_ohm_m_s": {"300 K": [0.049, 0.48, 4.5, 36], "600 K": [0.14, 0.45, 4.1, 36], "900 K": [0.76, 0.74, 3.9, 34]}, "conductivity_over_relaxation_time_by_axis_1e18_per_ohm_m_s": {"a": {"300 K": [0.047, 0.46, 4.3, 36], "600 K": [0.14, 0.43, 4.0, 35], "900 K": [0.73, 0.72, 3.7, 33]}, "c": {"300 K": [0.055, 0.53, 4.8, 38], "600 K": [0.16, 0.48, 4.5, 37], "900 K": [0.8, 0.79, 4.1, 35]}}, "undoped_seebeck_coefficient_microvolt_per_K": {"300 K": -358, "600 K": -172, "900 K": -95}, "undoped_seebeck_coefficient_with_scattering_by_density_of_states_microvolt_per_K": {"300 K": -440, "600 K": -211, "900 K": -146}, "undoped_seebeck_coefficient_by_axis_microvolt_per_K": {"a": {"300 K": -355, "600 K": -172, "900 K": -103}, "c": {"300 K": -364, "600 K": -173, "900 K": -81}}, "undoped_conductivity_over_relaxation_time_1e18_per_ohm_m_s": {"300 K": 0.0052, "600 K": 0.19, "900 K": 0.78}, "undoped_conductivity_over_relaxation_time_by_axis_1e18_per_ohm_m_s": {"a": {"300 K": 0.0048, "600 K": 0.18, "900 K": 0.76}, "c": {"300 K": 0.006, "600 K": 0.21, "900 K": 0.83}}, "undoped_carriers_of_each_sign_per_cm3": {"300 K": 1.2e+16, "600 K": 6.8e+17, "900 K": 5.1e+18}, "fermi_level_below_the_valence_band_top_eV": {"300 K": [-0.07, 0.0, 0.09, 0.29], "600 K": [-0.19, -0.09, 0.05, 0.28], "900 K": [-0.24, -0.18, -0.01, 0.25]}, "conductivity_mass_in_electron_masses": {"300 K": [0.57, 0.58, 0.63, 0.77], "600 K": [0.65, 0.65, 0.68, 0.79], "900 K": [0.72, 0.72, 0.74, 0.84]}, "seebeck_mass_in_electron_masses": {"300 K": [0.83, 0.85, 0.99, 1.7], "600 K": [1.1, 1.1, 1.2, 1.7], "900 K": [1.3, 1.3, 1.4, 1.7]}, "highest_power_factor_over_relaxation_time_1e10_W_per_m_K2_s": {"300 K": 9.5, "600 K": 34, "900 K": 61}, "doping_at_that_power_factor_per_cm3": {"300 K": 1e+21, "600 K": 1e+21, "900 K": 1e+21}, "seebeck_coefficient_at_that_power_factor_microvolt_per_K": {"300 K": 51, "600 K": 97, "900 K": 134}, "with_a_coefficient_of_at_least_100_microvolt_per_K": {"highest_power_factor_over_relaxation_time_1e10_W_per_m_K2_s": {"300 K": 6.9, "600 K": 33}, "doping_at_that_power_factor_per_cm3": {"300 K": 2e+20, "600 K": 9e+20}, "seebeck_coefficient_at_that_power_factor_microvolt_per_K": {"300 K": 101, "600 K": 100}}, "gap_of_these_bands_eV": 0.27}, "structure": {"cell": {"a": 5.849, "c": 11.297}, "sites": [["Ag", "2a", 0, 0, 0], ["Cu", "4d", 0, 0.5, 0.25], ["Sb", "2b", 0, 0, 0.5], ["Se", "8i", 0.245, 0.245, 0.3594]], "relaxed_in": "r²SCAN", "starting_structure": "a calculated one from the Alexandria database"}, "ground_state": {"method": "r²SCAN", "program": "dft", "energy_above_hull_meV_per_atom": 15, "magnetic_order": "none"}, "notes_on_the_results": {"notes": ["HSE06's levels were calculated at every k-point. A rough fit to them, from r²SCAN's bands, served only to choose the first of those k-points.", "The bands have a gap of 0.27 eV, against an overlap of 0.08 eV in r²SCAN with spin–orbit coupling. HSE06 was made self-consistent on a thin k-mesh, which can widen a narrow gap by about 0.05 eV.", "Within 0.3 eV of their top, the valence bands have maxima at Γ (one valley), at Γ (one valley, 0.03 eV lower) and at Γ (one valley, 0.26 eV lower).", "The sums count the calculated bands' states within 1.2 eV of the band edges, with BoltzTraP2's limit on the Fermi function's argument (fd._FD_XMAX) set to 60. For the second set, our script finds the mean squared velocity at each energy in bins of 0.005 meV, on up to eight randomly shifted k-meshes.", "BoltzTraP2 interpolated the bands from 141 k-points that symmetry leaves distinct, and misses further points near the edges by about 2 meV. As a check, the sums were repeated with those further points in the interpolation, and on a coarser mesh of the interpolated bands, each time with other random shifts. That changes the given tables of Seebeck coefficients and conductivities by 1% or less, with a coefficient's size taken as at least 86 μV/K and at most 500.", "If the real crystal has a gap, even HSE06 may leave it too narrow or closed, since the structure was relaxed without one, which can move the bonds that set it.", "The undoped crystal's own electrons and holes change the coefficient by 10 μV/K or more up to 10¹⁹ per cm³ at 600 K and up to 10¹⁹ at 900 K, and the second set's often at heavier doping and lower temperature too. Those values, of which some even have their sign reversed, hang on the gap, and on giving electrons and holes the same relaxation time.", "The highest power factor is sought among the dopings of 10¹⁷ to 10²¹ per cm³ that give the coefficient the carriers' own sign, and leave the Fermi level within 0.5 eV of the gap. At 300, 600 and 900 K it is still rising at one of those limits. At 300 and 600 K its coefficient is under 100 μV/K in size, so the carriers' own conduction of heat would leave a poor thermoelectric."]}, "run_times": {"this_property": ["r²SCAN+SOC single point with band energies, 7 runs (8 atoms, 245 k-points): from 20 s (bands at 5 k-points) to 48 s (bands at 105 k-points) on 16 vCPUs (AMD EPYC), summing to 3.6 min.", "Gaussian-process model of a hybrid's correction to the bands, 5 runs: 1 to 2 s each on 4 vCPUs (AMD EPYC), summing to 7 s.", "HSE06+SOC single point with band energies, 8 runs (8 atoms, 16 k-points, light settings): from 1.7 min (bands at 2 k-points) to 34 min (bands at 97 k-points) on 16 vCPUs, summing to 87 min.", "BoltzTraP2, band interpolation and Boltzmann transport, 3 runs (8 atoms, 10 bands): from 19 s to 32 s (both of those: 141 irreducible k-points) on 4 vCPUs (AMD EPYC), summing to 73 s.", "BoltzTraP2, band interpolation and search for valleys (8 atoms, 10 bands, 141 irreducible k-points): 9 s on 4 vCPUs (AMD EPYC).", "Together these used 24 vCPU-hours."]}}